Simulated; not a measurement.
{"formula": "Ga2MoO6", "space_group": "P4_2/mnm", "property": "band gap under pressure", "method": {"name": "r²SCAN, from cells of slightly less and more volume with the shape and atoms relaxed, at 0 K", "program": "dft", "known_error": "In our tests of r²SCAN on nine mostly stiff crystals without moments, the gap's dE/d ln V was on average 1.0 eV from the measured one and its dE/dP 7 meV per GPa, though a soft crystal's error per GPa can be many times that."}, "caution": "Some of these results are doubtful; see the notes after them.", "values": {"gap_slope_with_pressure_meV_per_GPa": 2.3, "gap_slope_with_log_volume_eV": -0.51, "least_direct_gap_slope_with_log_volume_eV": -0.51, "hydrostatic_bulk_modulus_GPa": 218}, "structure": {"cell": {"a": 4.58, "c": 8.853}, "sites": [["Ga", "4e", 0, 0, 0.3364], ["Mo", "2a", 0, 0, 0], ["O", "4f", 0.2986, 0.2986, 0], ["O", "8j", 0.3041, 0.3041, 0.3393]], "relaxed_in": "r²SCAN", "starting_structure": "a calculated one from the Alexandria database"}, "ground_state": {"method": "r²SCAN", "program": "dft", "energy_above_hull_meV_per_atom": 72, "band_gap_eV": 1.01, "magnetic_order": "none"}, "notes_on_the_results": {"notes": ["With 2% less and more volume (steps of 0.02 in ln V), and the shape and atoms relaxed, the pressure changes by +4.59 and −4.13 GPa, which is a bulk modulus of 218 GPa. Each 1% of volume changes a by 0.39% and c by 0.22%.", "The r²SCAN gap changes by +11 meV when squeezed and by −9 meV when stretched, so dE/d ln V is −0.51 eV and dE/dP is 2.3 meV per GPa.", "The gap stays direct, so the least direct gap has nearly the same slope.", "A slope of under 1 eV in the volume is within the method's error, so even its sign is unsure.", "The remaining notes are on the crystal's structure and ground state.", "At its size, the gap in r²SCAN is typically 20 to 40% too narrow, by our tests, and can be under half the real one."]}, "run_times": {"this_property": ["r²SCAN relaxation in a fixed cell, 5 runs (18 atoms, 192 k-points): from 8 s (2 steps) to 11 s (4 steps) on 16 vCPUs (AMD EPYC), summing to 47 s.", "r²SCAN single point with band energies, 3 runs (18 atoms, bands at 30 k-points): from 11 s (75 k-points) to 14 s (128 k-points) on 4 vCPUs (AMD EPYC), summing to 37 s.", "Together these used 15 vCPU-minutes."]}}